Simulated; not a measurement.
{"series": "Permittivity and gap: anatase TiO₂ with n times 1 Sn for Ti, with its cations in a quasi-random order, stress-free", "what_changes": "the share", "about": "These values are gathered from the members' own records, and the series may have further members that aren't given here. A pair of members is compared in the methods that have both. The methods disagree on it if two put it in opposite orders, each by more than any stated margin, and it's otherwise too close to tell if one is within that margin. Signs are counted likewise. A percentage is null where the mean size is within the margin. Agreement between methods doesn't show that they're right.", "quantities": [{"quantity": "1000 over the mean static permittivity", "methods_and_checks": [{"for": ["n = 0"], "about": "DFT in VASP at 0 K, in small ordered cells, from structures that the learned potential PET-MAD proposed. Each functional has its own relaxations. A ferroelectric cell's permittivity is that of one frozen domain. So a dopant or strain that makes it more polar can lower it here, and yet raise it at room temperature, by bringing the Curie point nearer. No such permittivity has a check against measurements. Of the checks against measurements that bear on such cells, r²SCAN+rVV10 passed 1 and missed 2, as the members' records say."}, {"for": ["n = 1 in 16 formula units, Ti₁₅SnO₃₂", "n = 1 in 8 formula units, Ti₇SnO₁₆", "n = 2 in 8 formula units, Ti₆Sn₂O₁₆", "n = 3 in 8 formula units, Ti₅Sn₃O₁₆", "n = 4 in 8 formula units, Ti₄Sn₄O₁₆", "n = 5 in 8 formula units, Ti₃Sn₅O₁₆", "n = 6 in 8 formula units, Ti₂Sn₆O₁₆", "n = 7 in 8 formula units, TiSn₇O₁₆"], "about": "DFT in VASP at 0 K, in small ordered cells, from structures that the learned potential PET-MAD proposed. Each functional has its own relaxations. A ferroelectric cell's permittivity is that of one frozen domain. So a dopant or strain that makes it more polar can lower it here, and yet raise it at room temperature, by bringing the Curie point nearer. No such permittivity has a check against measurements. Of the checks against measurements that bear on such cells, r²SCAN+rVV10 passed 1 and missed 3, as the members' records say. It missed the check of changes with doping and alloying. A doped cell is one arrangement in one shape of cell, either of which can decide the sign of a change."}], "members": [{"member": "n = 0", "r²SCAN+rVV10": 21.0, "PBEsol": 19.3, "LDA": 22.4}, {"member": "n = 1 in 16 formula units, Ti₁₅SnO₃₂", "r²SCAN+rVV10": 21.8, "PBEsol": 19.9, "LDA": 23.5}, {"member": "n = 1 in 8 formula units, Ti₇SnO₁₆", "r²SCAN+rVV10": 22.4, "PBEsol": 20.3, "LDA": 24.6}, {"member": "n = 2 in 8 formula units, Ti₆Sn₂O₁₆", "r²SCAN+rVV10": 25.7, "PBEsol": 23.2, "LDA": 28.8}, {"member": "n = 3 in 8 formula units, Ti₅Sn₃O₁₆", "r²SCAN+rVV10": 28.7, "PBEsol": 25.1, "LDA": 33.8}, {"member": "n = 4 in 8 formula units, Ti₄Sn₄O₁₆", "note": "As the cell repeats, its added Sn atoms form endless sheets of sites under 4 Å apart. Its own record lists a doubt.", "r²SCAN+rVV10": 21.2, "PBEsol": 14.1, "LDA": 28.5}, {"member": "n = 5 in 8 formula units, Ti₃Sn₅O₁₆", "r²SCAN+rVV10": 66.9, "PBEsol": 64.3, "LDA": 69.0}, {"member": "n = 6 in 8 formula units, Ti₂Sn₆O₁₆", "r²SCAN+rVV10": 75.9, "PBEsol": 72.2, "LDA": 77.3}, {"member": "n = 7 in 8 formula units, TiSn₇O₁₆", "r²SCAN+rVV10": 89.5, "PBEsol": 84.4, "LDA": 89.7}], "agreement": {"margin": 0.7, "all methods": {"on_each_member's_sign": {"agree": 9, "disagree": 0}, "on_each_pair's_order": {"agree": 30, "disagree": 3, "too_close_to_tell": 3}}, "PBEsol against r²SCAN+rVV10": {"on_each_member's_sign": {"agree": 9, "disagree": 0}, "on_each_pair's_order": {"agree": 32, "disagree": 0, "too_close_to_tell": 4}, "mean_difference": -3.37, "mean_absolute_difference_as_percent_of_the_mean_size": 8.1, "mean_absolute_difference_in_changes_between_members_as_percent_of_their_mean_size": 6.6}, "LDA against r²SCAN+rVV10": {"on_each_member's_sign": {"agree": 9, "disagree": 0}, "on_each_pair's_order": {"agree": 31, "disagree": 1, "too_close_to_tell": 4}, "mean_difference": 2.72, "mean_absolute_difference_as_percent_of_the_mean_size": 6.6, "mean_absolute_difference_in_changes_between_members_as_percent_of_their_mean_size": 8.1}}}, {"quantity": "the permittivity between fields of ±1 MV/cm along the most polarisable axis", "methods_and_checks": [{"for": ["n = 0"], "about": "DFT in VASP at 0 K, in small ordered cells, from structures that the learned potential PET-MAD proposed. Each functional has its own relaxations. Of the checks against measurements that bear on such cells, r²SCAN+rVV10 passed none and missed 1, as the members' records say."}, {"for": ["n = 1 in 16 formula units, Ti₁₅SnO₃₂", "n = 1 in 8 formula units, Ti₇SnO₁₆", "n = 2 in 8 formula units, Ti₆Sn₂O₁₆", "n = 3 in 8 formula units, Ti₅Sn₃O₁₆", "n = 4 in 8 formula units, Ti₄Sn₄O₁₆", "n = 5 in 8 formula units, Ti₃Sn₅O₁₆", "n = 6 in 8 formula units, Ti₂Sn₆O₁₆", "n = 7 in 8 formula units, TiSn₇O₁₆"], "about": "DFT in VASP at 0 K, in small ordered cells, from structures that the learned potential PET-MAD proposed. Each functional has its own relaxations. Of the checks against measurements that bear on such cells, r²SCAN+rVV10 passed none and missed 1, as the members' records say. A doped cell is one arrangement in one shape of cell, either of which can decide the sign of a change."}], "members": [{"member": "n = 0", "r²SCAN+rVV10": 57.3, "PBEsol": 62.6, "LDA": 53.1}, {"member": "n = 1 in 16 formula units, Ti₁₅SnO₃₂", "r²SCAN+rVV10": 55.7, "PBEsol": 60.9, "LDA": 50.8}, {"member": "n = 1 in 8 formula units, Ti₇SnO₁₆", "r²SCAN+rVV10": 54.4, "PBEsol": 60.0, "LDA": 48.9}, {"member": "n = 2 in 8 formula units, Ti₆Sn₂O₁₆", "r²SCAN+rVV10": 52.8, "PBEsol": 59.7, "LDA": 46.5}, {"member": "n = 3 in 8 formula units, Ti₅Sn₃O₁₆", "r²SCAN+rVV10": 40.8, "PBEsol": 46.0, "LDA": 35.0}, {"member": "n = 4 in 8 formula units, Ti₄Sn₄O₁₆", "note": "As the cell repeats, its added Sn atoms form endless sheets of sites under 4 Å apart. Its own record lists a doubt.", "r²SCAN+rVV10": 50.5, "PBEsol": 58.3, "LDA": 41.4}, {"member": "n = 5 in 8 formula units, Ti₃Sn₅O₁₆", "r²SCAN+rVV10": 16.0, "PBEsol": 16.8, "LDA": 15.5}, {"member": "n = 6 in 8 formula units, Ti₂Sn₆O₁₆", "r²SCAN+rVV10": 14.6, "PBEsol": 15.5, "LDA": 14.2}, {"member": "n = 7 in 8 formula units, TiSn₇O₁₆", "r²SCAN+rVV10": 12.1, "PBEsol": 12.9, "LDA": 12.0}], "agreement": {"margin": 1.6, "all methods": {"on_each_member's_sign": {"agree": 9, "disagree": 0}, "on_each_pair's_order": {"agree": 30, "disagree": 0, "too_close_to_tell": 6}}, "PBEsol against r²SCAN+rVV10": {"on_each_member's_sign": {"agree": 9, "disagree": 0}, "on_each_pair's_order": {"agree": 30, "disagree": 0, "too_close_to_tell": 6}, "mean_difference": 4.28, "mean_absolute_difference_as_percent_of_the_mean_size": 10.9, "mean_absolute_difference_in_changes_between_members_as_percent_of_their_mean_size": 14.2}, "LDA against r²SCAN+rVV10": {"on_each_member's_sign": {"agree": 9, "disagree": 0}, "on_each_pair's_order": {"agree": 32, "disagree": 0, "too_close_to_tell": 4}, "mean_difference": -4.09, "mean_absolute_difference_as_percent_of_the_mean_size": 10.4, "mean_absolute_difference_in_changes_between_members_as_percent_of_their_mean_size": 16.7}}}, {"quantity": "the gap, in eV", "methods_and_checks": [{"for": ["n = 0"], "about": "DFT in VASP at 0 K, in small ordered cells, from structures that the learned potential PET-MAD proposed. Each functional has its own relaxations, but for the hybrids and any G₀W₀, which are on the r²SCAN+rVV10 structures. Of the checks against measurements that bear on such cells, HSE06 passed 1 and missed none, as the members' records say."}, {"for": ["n = 1 in 16 formula units, Ti₁₅SnO₃₂", "n = 1 in 8 formula units, Ti₇SnO₁₆", "n = 2 in 8 formula units, Ti₆Sn₂O₁₆", "n = 3 in 8 formula units, Ti₅Sn₃O₁₆", "n = 4 in 8 formula units, Ti₄Sn₄O₁₆", "n = 5 in 8 formula units, Ti₃Sn₅O₁₆", "n = 6 in 8 formula units, Ti₂Sn₆O₁₆", "n = 7 in 8 formula units, TiSn₇O₁₆"], "about": "DFT in VASP at 0 K, in small ordered cells, from structures that the learned potential PET-MAD proposed. Each functional has its own relaxations, but for the hybrids and any G₀W₀, which are on the r²SCAN+rVV10 structures. Of the checks against measurements that bear on such cells, HSE06 passed 1 and missed none, as the members' records say. A doped cell is one arrangement in one shape of cell, either of which can decide the sign of a change."}], "members": [{"member": "n = 0", "r²SCAN+rVV10": 2.55, "PBEsol": 2.14, "LDA": 2.11, "HSE06": 3.69, "dielectric-dependent hybrid": 3.5, "G₀W₀": 3.91}, {"member": "n = 1 in 16 formula units, Ti₁₅SnO₃₂", "r²SCAN+rVV10": 2.59, "PBEsol": 2.2, "LDA": 2.17, "HSE06": 3.75, "dielectric-dependent hybrid": 3.6}, {"member": "n = 1 in 8 formula units, Ti₇SnO₁₆", "r²SCAN+rVV10": 2.58, "PBEsol": 2.18, "LDA": 2.16, "HSE06": 3.74, "dielectric-dependent hybrid": 3.64}, {"member": "n = 2 in 8 formula units, Ti₆Sn₂O₁₆", "r²SCAN+rVV10": 2.67, "PBEsol": 2.27, "LDA": 2.26, "HSE06": 3.83, "dielectric-dependent hybrid": 3.84}, {"member": "n = 3 in 8 formula units, Ti₅Sn₃O₁₆", "r²SCAN+rVV10": 2.78, "PBEsol": 2.4, "LDA": 2.4, "HSE06": 3.98, "dielectric-dependent hybrid": 4.1}, {"member": "n = 4 in 8 formula units, Ti₄Sn₄O₁₆", "note": "As the cell repeats, its added Sn atoms form endless sheets of sites under 4 Å apart. Its own record lists a doubt.", "r²SCAN+rVV10": 2.66, "PBEsol": 2.29, "LDA": 2.28, "HSE06": 3.85, "dielectric-dependent hybrid": 4.06}, {"member": "n = 5 in 8 formula units, Ti₃Sn₅O₁₆", "r²SCAN+rVV10": 3.38, "PBEsol": 2.93, "LDA": 2.97, "HSE06": 4.65, "dielectric-dependent hybrid": 4.98}, {"member": "n = 6 in 8 formula units, Ti₂Sn₆O₁₆", "r²SCAN+rVV10": 3.09, "PBEsol": 2.35, "LDA": 2.54, "HSE06": 4.19, "dielectric-dependent hybrid": 4.62}, {"member": "n = 7 in 8 formula units, TiSn₇O₁₆", "r²SCAN+rVV10": 2.62, "PBEsol": 1.87, "LDA": 2.08, "HSE06": 3.73, "dielectric-dependent hybrid": 4.26}], "agreement": {"margin": 0.02, "all methods": {"on_each_member's_sign": {"agree": 9, "disagree": 0}, "on_each_pair's_order": {"agree": 27, "disagree": 7, "too_close_to_tell": 2}}, "PBEsol against r²SCAN+rVV10": {"on_each_member's_sign": {"agree": 9, "disagree": 0}, "on_each_pair's_order": {"agree": 30, "disagree": 4, "too_close_to_tell": 2}, "mean_difference": -0.477, "mean_absolute_difference_as_percent_of_the_mean_size": 17.2, "mean_absolute_difference_in_changes_between_members_as_percent_of_their_mean_size": 51.7}, "LDA against r²SCAN+rVV10": {"on_each_member's_sign": {"agree": 9, "disagree": 0}, "on_each_pair's_order": {"agree": 31, "disagree": 3, "too_close_to_tell": 2}, "mean_difference": -0.439, "mean_absolute_difference_as_percent_of_the_mean_size": 15.9, "mean_absolute_difference_in_changes_between_members_as_percent_of_their_mean_size": 23.3}, "HSE06 against r²SCAN+rVV10": {"on_each_member's_sign": {"agree": 9, "disagree": 0}, "on_each_pair's_order": {"agree": 32, "disagree": 0, "too_close_to_tell": 4}, "mean_difference": 1.17, "mean_absolute_difference_as_percent_of_the_mean_size": 42.1, "mean_absolute_difference_in_changes_between_members_as_percent_of_their_mean_size": 19.9}, "dielectric-dependent hybrid against r²SCAN+rVV10": {"on_each_member's_sign": {"agree": 9, "disagree": 0}, "on_each_pair's_order": {"agree": 31, "disagree": 3, "too_close_to_tell": 2}, "mean_difference": 1.3, "mean_absolute_difference_as_percent_of_the_mean_size": 46.9, "mean_absolute_difference_in_changes_between_members_as_percent_of_their_mean_size": 108.0}}}]}